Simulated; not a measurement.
{"formula": "Nb2S9", "space_group": "P-1", "property": "Seebeck coefficient against doping and temperature", "of": {"carriers": "electrons"}, "method": {"name": "Boltzmann equation at a constant relaxation time, on HSE06's bands with spin–orbit coupling, as our own script fitted them to its levels and r²SCAN's", "program": "The DFT code and BoltzTraP2 26.3.1", "known_error": "In our only tests with gaps over 1 eV in r²SCAN, on three oxides and TiCoSb, whose gaps reach 2.2 eV, it fell short of all 14 measured coefficients, typically by a third. Our checks add no k-points between the lines that a note describes, so a value can occasionally be off by several times what they show, above all where many bands cross near an edge, as in a supercell."}, "notes": ["Each mass is that of one parabolic band with as many electrons and the same conductivity or Seebeck coefficient.", "The values without an axis are for grains of all orientations side by side. In so low a symmetry the axes are the conductivity's principal ones, which are found anew at each doping and temperature.", "While one sign of carrier conducts, the coefficient depends on how the relaxation time changes with energy, and not on its length. The second set of values has scattering in proportion to the density of states, which in doped crystals missed measurements by more, nearly always falling short, and sometimes had the wrong sign.", "The highest power factor is sought among the dopings of 10¹⁷ to 10²¹ per cm³ that give the coefficient the carriers' own sign, and leave the Fermi level within 0.5 eV of the gap.", "Doping only moves the Fermi level in the static crystal's bands, which is crude at 10²¹ per cm³. Phonon drag and polarons are left out, and whether the crystal can be so doped or so heated isn't calculated.", "The remaining notes are on the crystal's structure and ground state.", "The gap in r²SCAN+rVV10 is typically 20 to 30% too narrow, by our tests."], "values": {"net_doping_per_cm3": [1e+18, 1e+19, 1e+20, 1e+21], "seebeck_coefficient_microvolt_per_K": {"300 K": [-659, -461, -267, -96], "600 K": [-734, -536, -338, -145], "900 K": [-765, -567, -369, -170]}, "seebeck_coefficient_with_scattering_by_density_of_states_microvolt_per_K": {"300 K": [-592, -394, -202, -48], "600 K": [-692, -494, -298, -121], "900 K": [-747, -548, -351, -164]}, "seebeck_coefficient_by_axis_microvolt_per_K": {"best conducting": {"300 K": [-656, -458, -266, -103], "600 K": [-742, -544, -347, -156], "900 K": [-775, -576, -378, -180]}, "second": {"300 K": [-658, -460, -265, -89], "600 K": [-727, -529, -331, -138], "900 K": [-759, -560, -362, -164]}, "third": {"300 K": [-670, -472, -276, -88], "600 K": [-724, -526, -327, -126], "900 K": [-748, -550, -351, -148]}}, "conductivity_over_relaxation_time_1e18_per_ohm_m_s": {"300 K": [0.012, 0.12, 1.2, 9.4], "600 K": [0.0083, 0.083, 0.82, 6.8], "900 K": [0.0062, 0.062, 0.61, 5.3]}, "conductivity_over_relaxation_time_by_axis_1e18_per_ohm_m_s": {"best conducting": {"300 K": [0.019, 0.19, 1.8, 14], "600 K": [0.013, 0.13, 1.3, 11], "900 K": [0.0099, 0.099, 0.98, 8.8]}, "second": {"300 K": [0.011, 0.11, 1.1, 8.1], "600 K": [0.0073, 0.073, 0.71, 5.8], "900 K": [0.0052, 0.052, 0.51, 4.4]}, "third": {"300 K": [0.0074, 0.074, 0.73, 5.9], "600 K": [0.0049, 0.049, 0.48, 3.9], "900 K": [0.0034, 0.034, 0.34, 2.8]}}, "undoped_seebeck_coefficient_microvolt_per_K": {"900 K": -440}, "undoped_seebeck_coefficient_with_scattering_by_density_of_states_microvolt_per_K": {"900 K": -258}, "undoped_seebeck_coefficient_by_axis_microvolt_per_K": {"best conducting": {"900 K": -534}, "second": {"900 K": null}, "third": {"900 K": null}}, "undoped_conductivity_over_relaxation_time_1e18_per_ohm_m_s": {"900 K": 2e-05}, "undoped_conductivity_over_relaxation_time_by_axis_1e18_per_ohm_m_s": {"best conducting": {"900 K": 3e-05}, "second": {"900 K": 1.6e-05}, "third": {"900 K": 1.5e-05}}, "undoped_carriers_of_each_sign_per_cm3": {"900 K": 2200000000000000.0}, "fermi_level_above_the_conduction_band_bottom_eV": {"300 K": [-0.13, -0.07, -0.01, 0.08], "600 K": [-0.33, -0.21, -0.09, 0.04], "900 K": [-0.55, -0.37, -0.19, 0.0]}, "conductivity_mass_in_electron_masses": {"300 K": [2.3, 2.3, 2.3, 3.0], "600 K": [3.4, 3.4, 3.4, 4.1], "900 K": [4.5, 4.6, 4.6, 5.3]}, "seebeck_mass_in_electron_masses": {"300 K": [3.6, 3.6, 3.6, 3.4], "600 K": [3.2, 3.2, 3.2, 2.9], "900 K": [2.7, 2.7, 2.7, 2.5]}, "highest_power_factor_over_relaxation_time_1e10_W_per_m_K2_s": {"300 K": 11, "600 K": 16, "900 K": 16}, "doping_at_that_power_factor_per_cm3": {"300 K": 4e+20, "600 K": 6e+20, "900 K": 7e+20}, "seebeck_coefficient_at_that_power_factor_microvolt_per_K": {"300 K": -165, "600 K": -186, "900 K": -196}, "gap_of_these_bands_eV": 2.04}, "structure": {"cell": {"a": 7.793, "b": 8.143, "c": 7.886, "alpha": 98.66, "beta": 91.12, "gamma": 94.31}, "sites": [["Nb", "2i", 0.0921, 0.1371, 0.1006], ["Nb", "2i", 0.4133, 0.3958, 0.3591], ["S", "2i", 0.0087, 0.5847, 0.7934], ["S", "2i", 0.0323, 0.8592, 0.1928], ["S", "2i", 0.0916, 0.3104, 0.4102], ["S", "2i", 0.1781, 0.0031, 0.8114], ["S", "2i", 0.2301, 0.4304, 0.084], ["S", "2i", 0.3503, 0.6933, 0.4632], ["S", "2i", 0.3978, 0.0927, 0.2061], ["S", "2i", 0.4258, 0.3343, 0.6635], ["S", "2i", 0.4398, 0.7371, 0.8947]], "relaxed_in": "r²SCAN+rVV10", "starting_structure": "a guess, made by putting other elements into another crystal's structure, and relaxing or resizing it with learned potentials"}, "ground_state": {"method": "r²SCAN+rVV10", "program": "dft", "energy_above_hull_meV_per_atom": 26, "magnetic_order": "none"}, "notes_on_the_results": {"notes": ["The bands are r²SCAN's, corrected by a fit to HSE06's own levels at 48 k-points. Near the edges the fit misses a point that is left out of it by about 7 meV, on average.", "The bands have a gap of 2.04 eV, against a gap of 1.34 eV in r²SCAN with spin–orbit coupling.", "Within 0.3 eV of their bottom, the conduction bands have minima at a point near k = (0.33, 0.38, 0.29) (2 valleys), at Γ (one valley, 0.08 eV higher), at a point near k = (0.21, 0.29, 0.19) (2 valleys, 0.11 eV higher) and at the zone-boundary point k = (0.5, −0.5, 0.5) (one valley, 0.17 eV higher). Here k is in the reciprocal axes of the conventional cell. Valleys with a barrier of under 15 meV between them count as one. Where two bands cross, the interpolation can make the crossing look like a valley.", "The sums count the calculated bands' states within 1.2 eV of the band edges, with BoltzTraP2's limit on the Fermi function's argument (fd._FD_XMAX) set to 60. For the second set, our script finds the mean squared velocity at each energy in bins of 0.005 meV, on up to eight randomly shifted k-meshes.", "BoltzTraP2 interpolated the bands from 520 k-points that symmetry leaves distinct, and misses further points near the edges by about 1 meV. The crystal's lattice planes lie up to 8.0 Å apart, so each k-point near a band edge was put on a line of 12 across the zone, at right angles to those planes. As a check, the sums were repeated with lines of half as many, and with a Fourier series that is smoother from one line to the next, each time with other random shifts. That changes the given tables of Seebeck coefficients and conductivities by 2% or less, with a coefficient's size taken as at least 86 μV/K and at most 500. Any that it changes by over 5%, or doesn't give, is null, as is an axis's coefficient wherever its conductivity is. So is any mass or power factor that rests on one, or itself changes by over 10%, or whose best doping isn't settled.", "The undoped values hang on the gap, and the coefficient above all on the assumption that electrons and holes have the same relaxation time. At 900 K they hold only for a perfect crystal, since a real one's defects can outnumber so few carriers. At 300 and 600 K so few carriers cross the gap that they aren't given."]}, "run_times": {"this_property": ["r²SCAN single point (22 atoms, 3×3×3 k-mesh): 8 s on 4 vCPUs (AMD EPYC).", "r²SCAN single point (22 atoms, 90 k-points): 12 s on 16 vCPUs (AMD EPYC).", "r²SCAN single point with band energies, 3 runs (22 atoms, 3×3×3 k-mesh): from 7 s (bands at 15 k-points) to 18 s (bands at 107 k-points) on 16 vCPUs (AMD EPYC), summing to 35 s.", "r²SCAN+SOC single point with band energies, 5 runs (22 atoms, 3×3×3 k-mesh): from 18 s (bands at 6 k-points) to 67 s (bands at 87 k-points) on 16 vCPUs (AMD EPYC), summing to 3.8 min.", "Gaussian-process model of a hybrid's correction to the bands, 4 runs: 1 to 2 s each on 4 vCPUs (AMD EPYC), summing to 7 s.", "HSE06+SOC single point with band energies, 3 runs (22 atoms, 8 k-points, light settings): from 1.9 min (bands at 12 k-points) to 2.5 min (bands at 18 k-points) on 32 vCPUs (AMD EPYC), summing to 6.4 min.", "r²SCAN+SOC single point with band energies, 5 runs (22 atoms, 3×3×3 k-mesh): from 60 s (bands at 73 k-points) to 95 s (bands at 74 k-points) on 16 vCPUs (Intel Xeon), summing to 5.9 min.", "BoltzTraP2, band interpolation and Boltzmann transport, 3 runs (22 atoms, 15 bands): from 13 s to 13 s (both of those: 520 irreducible k-points) on 4 vCPUs (AMD EPYC), summing to 39 s.", "BoltzTraP2, band interpolation and search for valleys (22 atoms, 15 bands, 160 irreducible k-points): 3 s on 4 vCPUs (AMD EPYC).", "Together these used 6.3 vCPU-hours."]}}